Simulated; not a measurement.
{"formula": "CuMnO2", "space_group": "C2/m", "property": "the band gap in LAK, TASK, mTASK or HLE17, semilocal stand-ins for a hybrid", "method": {"name": "a meta-GGA made for gaps, starting from the crystal as relaxed in r²SCAN+U (U = 1.7 eV on Mn)", "program": "VASP 6.6.1", "settings": {"functional": "mTASK"}, "run_in": "mTASK", "in_general": "Each meta-GGA is self-consistent on the ground state's structure and magnetic order, without spin–orbit coupling. In our tests against measured gaps, mean errors for s–p semiconductors and wide-gap insulators were: TASK +0.1 and −0.5 eV, mTASK +0.4 and +0.5, LAK −0.2 and −2.4, HLE17 −0.3 and −1.7, and r²SCAN −0.6 and −2.5. All were low for oxides with empty d shells, and TASK averaged −0.7 in oxides and fluorides. VASP gives the levels, and our own scripts find the band edges. Any check in GPAW calls Libxc through a wrapper of our own for LAK and HLE17, and makes some of its PAW files afresh."}, "structure": {"cell": {"a": 5.617, "b": 2.895, "c": 5.87, "beta": 103.99}, "sites": [["Cu", "2a", 0, 0, 0], ["Mn", "2d", 0, 0.5, 0.5], ["O", "4i", 0.0937, 0, 0.3197]], "relaxed_in": "r²SCAN+U (U = 1.7 eV on Mn)", "starting_structure": "a calculated one from the Materials Project"}, "values": {"band_gap_in_mTASK_in_eV": 0.58, "excess_of_the_least_direct_gap_over_the_band_gap_in_mTASK_in_eV": 0.38}, "notes_on_the_results": {"notes": ["Band gap in mTASK, by VASP, on the structure and in the magnetic order that r²SCAN+U gave: 0.58 eV, indirect. The least direct gap is 0.96 eV. That is in the zone of the magnetic cell, which is twice as large as the crystal's primitive cell and folds its bands. It has no U, but was started by a run in r²SCAN with one, in the ground state's filling of the d orbitals, and kept that filling.", "Band gap in r²SCAN+U itself, by our DFT code in the ground state: 0.75 eV, indirect.", "Moments within atomic spheres in mTASK: Mn 3.55 μB (r²SCAN+U has 3.39)."]}, "run_times": {"this_calculation": ["VASP, mTASK ground state and band-edge search, including its r²SCAN+U start (8 atoms, 216 k-points, spin-polarised): 31 min on 16 vCPUs (Intel Xeon)."]}}